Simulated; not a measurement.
{"formula": "Cs3Fe2F9", "space_group": "P6_3/mmc", "property": "band gap", "method": {"name": "HSE06, without phonons or spin–orbit coupling", "program": "dft", "known_error": "In our tests on 44 magnetic insulators of 3d metals, HSE06 missed the measured gap, mostly an edge of absorption, by 0.7 eV on average, and was usually too wide."}, "notes": ["Excitations within a partly filled d shell can absorb light far below this gap.", "The remaining notes are on the crystal's structure and ground state.", "The crystal's relaxation began in space group P-62c with 28 atoms in the primitive cell, and ended within 0.03 Å of the higher symmetry of space group P6_3/mmc.", "r²SCAN+U can choose the wrong magnetic order, or give one to a crystal that really has none."], "caution": "The crystal's structure or ground state is in some doubt; see the notes after the results.", "values": {"band_gap_eV": 5.31, "gap_type": "direct", "valence_top_at": "Γ", "conduction_bottom_at": "Γ", "least_direct_gap_eV": 5.31, "sizes_of_the_largest_moments_within_atomic_spheres_μB": {"Fe": 4.02, "F": 0.13}}, "structure": {"cell": {"a": 6.34, "c": 14.755}, "sites": [["Cs", "2c", "1/3", "2/3", 0.25], ["Cs", "4f", "1/3", "2/3", 0.5687], ["Fe", "4e", 0, 0, 0.1513], ["F", "6h", 0.867, 0.734, 0.25], ["F", "12k", 0.151, 0.302, 0.093]], "relaxed_in": "r²SCAN+U (U = 2.5 eV on Fe)", "starting_structure": "a calculated one from the Materials Project"}, "ground_state": {"method": "r²SCAN+U", "program": "dft", "energy_above_hull_meV_per_atom": 0, "band_gap_eV": 3.97, "magnetic_order": "antiferromagnetic", "kind_of_order_is_decided_in_this_method": false}, "notes_on_the_results": {"notes": ["The valence bands are as high at L, to within 0.01 eV.", "The remaining notes are on the crystal's structure and ground state.", "The magnetic order is undecided, since the lowest states are too close to rank with confidence."]}, "run_times": {"this_property": ["HSE06 single point with band energies (28 atoms, 18 k-points, bands at 3 k-points, spin-polarised): 1.8 min on 16 vCPUs (AMD EPYC)."]}}